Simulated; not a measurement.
{"series": "Rh(CH3C(O)CHC(CH2)O)(C2H4)2*, on the clean faces of conductors", "what_changes": "the face", "about": "These values are gathered from the members' own records, and the series may have further members that aren't given here. A pair of members is compared in the methods that have both. The methods disagree on it if two put it in opposite orders, each by more than any stated margin, and it's otherwise too close to tell if one is within that margin. Signs are counted likewise. A percentage is null where the mean size is within the margin. Agreement between methods doesn't show that they're right.", "quantities": [{"quantity": "the energy of Rh(solid) + 9 CH4(g) + 2 H2O(g) → Rh(CH3C(O)CHC(CH2)O)(C2H4)2* + 13 H2(g), in eV", "methods_and_checks": ["Plane-wave PAW DFT. rev-vdW-DF2 made the structures and vibrations, from starts that learned potentials proposed, and r²SCAN+rVV10, optB88-vdW and RPBE are single points on those structures. optB88-vdW is close kin to rev-vdW-DF2, so their agreement shows little, and RPBE has no dispersion, so it binds large fragments too weakly. A star marks what is adsorbed. Each fragment is alone in its cell on a clean face, where a film that grows is crowded and rough. Energies are electronic, with no zero-point energy unless they say so. Against 9 binding energies of H, O and small molecules on Ru, Rh and Ir, derived from measurements, the mean absolute error was 0.33 eV (29% of the mean size) in rev-vdW-DF2, 0.49 (43%) in r²SCAN+rVV10, 0.33 (29%) in optB88-vdW and 0.29 (25%) in RPBE. In rev-vdW-DF2, all of them were too strong. RPBE's error is mostly that of NH₃ and two alkanes, which it binds too weakly or not at all. In rev-vdW-DF2, 7 differences between them of over 0.2 eV (0.61 on average) were 25% off, and 100% had the right sign. So rev-vdW-DF2 missed our pass mark (0.2 eV and 25%, with differences under 50% off and 85% right in sign). Trends between faces are barely tested. No measured case had a halogen, a precursor or a large ligand, or was on Mo or a compound. In all 26 whole reactions that were checked against tabulated enthalpies (of metal halides, carbonyls and RuO₄), all four methods put the way from the gaseous precursor to the film too far uphill, by a mean 1.6 to 1.9 eV a molecule (47% to 57% of the mean size). Their spread doesn't show this error, and how it's shared among the steps is unknown."], "members": [{"member": "Rh(100)", "note": "In DFT 1 of its 4 starts didn't stay whole, and the lowest of those became Rh(CH3C(O)CHC(CH2)O)(C2H4)* + C2H4*, so this minimum may be a high and short-lived one, whose energy is no guide to how strongly the face binds it.", "rev-vdW-DF2": 7.07, "r²SCAN+rVV10": 7.44, "optB88-vdW": 6.88, "RPBE": 11.22}, {"member": "Rh(111)", "rev-vdW-DF2": 7.8, "r²SCAN+rVV10": 8.25, "optB88-vdW": 7.59, "RPBE": 11.92}, {"member": "Rh(211)", "rev-vdW-DF2": 6.54, "r²SCAN+rVV10": 6.92, "optB88-vdW": 6.4, "RPBE": 10.75}], "agreement": {"margin": 0.05, "all methods but RPBE": {"on_each_member's_sign": {"agree": 3, "disagree": 0}, "on_each_pair's_order": {"agree": 3, "disagree": 0}}, "all methods": {"on_each_member's_sign": {"agree": 3, "disagree": 0}, "on_each_pair's_order": {"agree": 3, "disagree": 0}}, "r²SCAN+rVV10 against rev-vdW-DF2": {"on_each_member's_sign": {"agree": 3, "disagree": 0}, "on_each_pair's_order": {"agree": 3, "disagree": 0}, "mean_difference": 0.4, "mean_absolute_difference_as_percent_of_the_mean_size": 5.6, "mean_absolute_difference_in_changes_between_members_as_percent_of_their_mean_size": 6.3}, "optB88-vdW against rev-vdW-DF2": {"on_each_member's_sign": {"agree": 3, "disagree": 0}, "on_each_pair's_order": {"agree": 3, "disagree": 0}, "mean_difference": -0.18, "mean_absolute_difference_as_percent_of_the_mean_size": 2.5, "mean_absolute_difference_in_changes_between_members_as_percent_of_their_mean_size": 5.6}, "RPBE against rev-vdW-DF2": {"on_each_member's_sign": {"agree": 3, "disagree": 0}, "on_each_pair's_order": {"agree": 3, "disagree": 0}, "mean_difference": 4.16, "mean_absolute_difference_as_percent_of_the_mean_size": 58.3, "mean_absolute_difference_in_changes_between_members_as_percent_of_their_mean_size": 7.1}}}]}